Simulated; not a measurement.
{"step": "Al(Me-amd)Cl* → Al(Me-amd)* + Cl*", "abbreviations": {"Me-amd": "N,N'-dimethylacetamidinate, C4H9N2"}, "face": "CoAl(110)", "about": "Part of a network of reactions for the thermal atomic layer deposition of CoAl on itself. The slab was cut from the crystal at rev-vdW-DF2's lattice (a = 2.839 Å), and is 6.2 Å thick, with its lowest 50% of atoms held and Al and Co outermost. It's the face that NiAl and RhAl have lowest in rev-vdW-DF2, and its surface energy is 5% above that of CoAl's own lowest, (210), at the middle of the film's range of chemical potentials. In rev-vdW-DF2's tests of this slab with Cl, CO and an adatom, a finer k-mesh than the energies' moved an energy of adsorption by up to 0.02 eV (0.8%), a wider cell (where the site was the same) by 0.006 eV (0.3%), and more held layers by 0.04 eV (1.9%), where the percentages are of those energies' mean size. The clean slab has no moment in rev-vdW-DF2, but r²SCAN+rVV10 has a magnetic state that is 41 meV an atom lower, which isn't used.", "method": "Plane-wave PAW DFT in our DFT code. rev-vdW-DF2 made the structures and vibrations, from starts that learned potentials proposed, and r²SCAN+rVV10, optB88-vdW and RPBE are single points on those structures. optB88-vdW is close kin to rev-vdW-DF2, so their agreement shows little, and RPBE has no dispersion, so it binds large fragments too weakly. A star marks what is adsorbed. Each fragment is alone in its cell on a clean face, where a film that grows is crowded and rough. Energies are electronic, with no zero-point energy unless they say so. The slab is Al32Co32, with its lowest 32 atoms held, in a cell of 0.91 nm² by 25 Å, with a dipole correction. Its k-mesh is 2×2 shifted for structures and 3×3 shifted for energies, which are extrapolated from a Gaussian smearing of 0.2 eV. Each energy had a search for lower electronic states. rev-vdW-DF2's also tested for a magnet, and the other methods have spin only where it found one. Wavenumbers are with the slab held still, so by the reduced mass the stretch of a bond to one of its atoms is too low, by up to about half where that atom is much the lighter. Reactants and products are each at their lowest found, and apart, from runs that aren't among those timed here. Atoms count as bonded within 1.22 times the sum of their covalent radii plus 0.1 Å, and hollows of different stacking aren't told apart.", "search": "The learned potential PET-MAD began 18 scans and 40 guesses with the bonds half made, and refined the lowest, which it also tried at 24 other places. Another learned potential climbed from 32 copies of the lowest tops. DFT tried 3 of the lowest paths, and a lower one may exist. Moves between sites and conformers are taken to be faster than the step. One calculator jumped between all these structures, which is the likely cause of any warning on its trajectory's energy.", "known_errors": ["Against 15 barriers of small molecules on Ru, Rh, Ir and NiAl, derived from measurements (three are those of functionals that match molecular beams, one of them RPBE), the mean absolute error was 0.41 eV (46% of the mean size) in rev-vdW-DF2, 0.50 (55%) in r²SCAN+rVV10, 0.35 (39%) in optB88-vdW and 0.16 (18%) in RPBE. On average rev-vdW-DF2 put the 7 from the gas 0.56 eV (77%) too low, the 5 splittings on the surface 0.29 eV (31%) too low and the 3 recombinations 0.28 eV (22%) too high. In rev-vdW-DF2, 29 differences between them of over 0.2 eV (0.87 on average) were 58% off, and 86% had the right sign. So rev-vdW-DF2 missed our pass mark (0.2 eV and 25%, with differences under 50% off and 85% right in sign). RPBE met it. Trends between faces are barely tested. No measured case had a halogen, a precursor or a large ligand, or was on Mo or a silicide.", "In all 26 whole reactions that were checked against tabulated enthalpies (of metal halides, carbonyls and RuO₄), all four methods put the way from the gaseous precursor to the film too far uphill, by a mean 1.6 to 1.9 eV a molecule (47% to 57% of the mean size). Their spread doesn't show this error, and how it's shared among the steps is unknown.", "A random 162 steps were searched again on PET-MAD alone, about three times as hard and from another seed. In rev-vdW-DF2 its top was over 0.1 eV lower (about 14% of a typical barrier) in 24, and that much higher in 11. Only 10 of the lower ones were converged saddles that lead to the products, and those were at most 0.5 eV lower.", "As a test of the program alone, VASP made r²SCAN+rVV10 single points on the same structures for 1099 steps of smaller fragments without spin. Its barriers differed from our DFT code's by a mean 0.004 eV (0.6% of their mean size), and by at most 0.03."], "outcome": "The top is a saddle that was converged on DFT's forces, with a negative curvature along its mode. DFT relaxations from its two sides gave the structures before and after it. Those could stop at 0.05 eV/Å, so either may be a shelf and no true minimum.", "top_above_the_reactants_eV": {"rev-vdW-DF2": 0.15, "r²SCAN+rVV10": 0.17, "optB88-vdW": 0.2, "RPBE": 0.15, "range": "0.05 eV, 30% of their mean size (0.05 eV without RPBE)"}, "reaction_energy_eV": {"rev-vdW-DF2": -0.14, "r²SCAN+rVV10": -0.19, "optB88-vdW": -0.06, "RPBE": -0.14, "range": "0.13 eV, 98% of their mean size (0.13 eV without RPBE)", "signs": "agree"}, "rates": {"about": "By transition-state theory, at kT/h over the highest in free energy of the top and the two sides, with no tunnelling, diffusion or count of equivalent paths. Where two fragments meet, a constant is per site, and is to be multiplied by both coverages. The adsorbate's atoms vibrate harmonically on a rigid slab, with imaginary modes and those under 50 cm⁻¹ raised to that, which understates the entropy of what is loosely bound.", "°C": [200, 300, 400], "forward": {"rev-vdW-DF2_zero_point_change_to_the_top_eV": -0.01, "rev-vdW-DF2_prefactor_over_the_top_at_300_°C_per_s": "5.3e+12", "log10_rate_constant_per_s": {"rev-vdW-DF2": [11.2, 11.5, 11.7], "r²SCAN+rVV10": [11.1, 11.4, 11.6], "optB88-vdW": [10.7, 11.1, 11.4], "RPBE": [11.2, 11.5, 11.7], "range": [0.5, 0.4, 0.3], "range_without_RPBE": [0.5, 0.4, 0.3]}}, "backward": {"rev-vdW-DF2_zero_point_change_to_the_top_eV": 0.0, "rev-vdW-DF2_prefactor_over_the_top_at_300_°C_per_s": "4.9e+12", "log10_rate_constant_per_s": {"rev-vdW-DF2": [9.6, 10.1, 10.5], "r²SCAN+rVV10": [8.8, 9.5, 10.0], "optB88-vdW": [10.0, 10.5, 10.8], "RPBE": [9.6, 10.1, 10.5], "range": [1.2, 1.0, 0.8], "range_without_RPBE": [1.2, 1.0, 0.8]}}}, "in_rev-vdW-DF2": {"apart": {"Al(Me-amd)Cl*": "Al to 2 Al and 1 Co; Cl to 1 Co", "Al(Me-amd)*": "Al to 2 Al and 2 Co", "Cl*": "Cl to 1 Al and 2 Co"}, "along_the_path": {"before": {"eV_against_the_top_on_the_structures_mesh": -0.17, "parting_Al1–Cl17_Å": 2.28, "bonded": "Al to 2 Al and 1 Co; Cl to 1 Co"}, "top": {"eV_against_the_top_on_the_structures_mesh": 0.0, "parting_Al1–Cl17_Å": 2.6, "bonded": "Al to 2 Al and 2 Co; Cl to 1 Co"}, "after": {"eV_against_the_top_on_the_structures_mesh": -0.22, "parting_Al1–Cl17_Å": 3.32, "bonded": "Al to 2 Al and 2 Co; Cl to 1 Al and 2 Co"}}, "at_the_top": {"bonds_to_the_slab_Å": {"Al1–Co(s)": [2.33, 2.57], "Al1–Al(s)": [2.85, 2.87], "Cl17–Co(s)": [2.32]}, "own_bonds_Å": {"Al1–N6": 1.93, "C2–N6": 1.44, "Al1–C7": 2.35, "N6–C7": 1.34, "C7–C8": 1.5, "Al1–N12": 1.93, "C7–N12": 1.34, "N12–C13": 1.44, "Al1–Cl17": 2.6}, "bader_charge_e": 0.43, "bader_charges_e": {"Al1": 1.96, "C2": 0.37, "N6": -1.36, "C7": 0.99, "C8": 0.02, "N12": -1.36, "C13": 0.37, "Cl17": -0.68}, "work_function_eV": {"clean": 5.0, "with_it": 3.47}, "d_band_centre_of_the_bonded_atoms_when_clean_eV": -0.72, "largest_move_of_a_slab_atom_Å": 0.15, "wavenumbers_cm-1": "65i 30 37 41 52 64 81 93 105 114 134 155 196 207 236 260 280 332 502 558 581 589 800 938 1011 1067 1087 1106 1127 1141 1258 1348 1386 1404 1421 1424 1439 1442 1444 1447 1495 1518 2895 2899 2936 2946 2955 2994 2998 3007 3059", "structure_Å": "Al1 0.00 0.00 1.87; C2 1.90 -1.65 3.88; H3 1.53 -2.60 4.29; H4 2.55 -1.89 3.03; H5 2.51 -1.15 4.65; N6 0.82 -0.80 3.41; C7 -0.20 -0.39 4.17; C8 -0.36 -0.75 5.62; H9 -0.48 -1.84 5.73; H10 -1.23 -0.25 6.06; H11 0.54 -0.46 6.17; N12 -1.06 0.34 3.45; C13 -2.27 0.95 3.93; H14 -2.84 1.33 3.07; H15 -2.06 1.81 4.60; H16 -2.92 0.24 4.47; Cl17 1.29 2.25 2.08; Al(s) 1.81 -0.99 -0.09; Al(s) -1.55 1.39 -0.10; Co(s) -0.67 -0.93 -0.16; Co(s) 0.99 1.38 -0.05"}}, "run_times": ["a search for a fragment's poses with the learned potential PET-MAD (81 atoms): 524 s on 16 vCPUs (AMD EPYC).", "a search for a step's saddles with the learned potential PET-MAD (81 atoms): 677 s on 16 vCPUs (AMD EPYC).", "rev-vdW-DF2 search for a saddle and its ends in our DFT code, with the learned potential PET-MAD choosing the steps (81 atoms): 539 s on 16 vCPUs (AMD EPYC).", "rev-vdW-DF2 relaxation of a slab in our DFT code (64 atoms): 17 s on 16 vCPUs (AMD EPYC).", "rev-vdW-DF2 single point on a slab in our DFT code, with a search for lower electronic states, 3 runs (64 to 81 atoms): 11 to 487 s each on 16 vCPUs (AMD EPYC, Intel Xeon).", "r²SCAN+rVV10 single point on a slab in our DFT code, with a search for lower electronic states, 2 runs (64 to 81 atoms): 66 to 101 s each on 16 vCPUs (AMD EPYC).", "optB88-vdW single point on a slab in our DFT code, with a search for lower electronic states, 2 runs (64 to 81 atoms): 23 to 33 s each on 16 vCPUs (AMD EPYC).", "RPBE single point on a slab in our DFT code, with a search for lower electronic states, 2 runs (64 to 81 atoms): 18 to 40 s each on 16 vCPUs (AMD EPYC, Intel Xeon).", "searches for saddles and their ends with a learned potential, and not DFT (81 atoms): 33 s on one shared H100.", "rev-vdW-DF2 force constants of an adsorbate by finite differences in our DFT code, 3 runs (81 atoms): 327 to 1,083 s each on 16 vCPUs (AMD EPYC, Intel Xeon)."]}